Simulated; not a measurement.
{"formula": "MoB2", "space_group": "R-3m", "property": "dilute substitutional solute", "of": {"solute": "Si"}, "method": {"name": "r²SCAN supercell, relaxed in a fixed cell and corrected for its strain", "program": "dft", "known_error": "In pure non-magnetic metals, plain r²SCAN missed 22 measured heats of solution by 0.13 eV on average and up to 0.5, 32 changes of volume by 0.6 Å³ and up to 3.8, with transition metals' the worst, and 18 bindings with a vacancy by 0.07 eV and up to 0.2, and all three heats at saturation were 0.3 to 0.7 eV too high; no compound was checked."}, "notes": ["One atom of Si took the place of one of B or Mo in a supercell of 96 atoms that repeats every 9.8 Å, and the atoms were relaxed in the fixed cell. Each of three unlike sites was calculated.", "An element's sites are numbered in the order in which the structure lists them."], "values": {"replaces": "B", "site": ["B", "6c", 0, 0, 0.1816], "heat_of_solution_from_its_element_eV": 0.82, "chemical_potential_of_the_replaced_atom_for_that_heat_from_its_element_eV": -0.3, "heat_of_solution_at_saturation_eV": 1.15, "change_of_volume_Å3_per_solute_atom": 7.1}, "structure": {"cell": {"a": 3.014, "c": 20.861}, "sites": [["Mo", "6c", 0, 0, 0.0755], ["B", "6c", 0, 0, 0.1816], ["B", "6c", 0, 0, 0.3322]], "relaxed_in": "r²SCAN", "starting_structure": "a calculated one from the Materials Project"}, "ground_state": {"method": "r²SCAN", "program": "dft", "energy_above_hull_meV_per_atom": 0, "magnetic_order": "none"}, "notes_on_the_results": {"notes": ["Its heat of solution on B1 is 0.82 eV, counted from Si (space group Fd-3m). That is for the growth of the host that favours the solute most, with a chemical potential, counted from the element at 0 K, of −0.30 eV for B, in equilibrium with solid MoB from the Materials Project. The heat would be 2.39 eV on Mo and 3.23 eV on B2, in the growth that favours each. So those differences needn't be site preferences. The Si prefers the site of B1 to that of Mo by 2.17 eV where the host is grown poorest in B, and the site of B1 to that of Mo by 1.28 eV where it is poorest in Mo. At saturation the heat on B1 is 1.15 eV, with chemical potentials, counted from the elements at 0 K, of −0.33 eV for Si and −0.30 eV for B, in equilibrium with solid MoSi₂ from the Materials Project. The higher the heat at saturation, the less dissolves.", "With the Si on B1, relaxing moves the nearest atoms: 3 B by 0.17 Å outwards; 1 Mo by 0.08 Å outwards. The Si ends 0.02 Å off the site, and as nearest neighbours has 3 B at 2.03 Å and 4 Mo at 2.32 to 2.41 Å. By the cell's stress and the host's bulk modulus, each atom of Si would swell the crystal by 7.1 Å³, or 78% of a mean atom's volume. For the fixed cell's strain, 0.04 eV has been taken off its energy there. For a large misfit, larger cells changed the heats by up to 0.2 eV in our three tests, and may change them by more. This state has no moments, and no run started with one on the solute.", "On Mo the Si would change the volume by −0.6 Å³, and has 10 B at 1.93 to 2.61 Å. On B2 it would change the volume by +9.3 Å³, and has 3 B at 1.90 Å.", "No site between the atoms was calculated. Each cell was relaxed again after the Si had been pushed 0.3 Å off its place, so that no symmetry could hold it. That gained no more than 0.02 eV. A lower form may still have been missed. Zero-point motion and the entropy of vibrations are left out."]}, "run_times": {"this_property": ["Choice of a supercell: 3 s on 16 vCPUs (AMD EPYC).", "r²SCAN single point, 9 runs: from 17 s (6 atoms, 2,800 k-points) to 94 s (96 atoms, 175 k-points) on 16 vCPUs (AMD EPYC), summing to 7.2 min.", "r²SCAN relaxation in a fixed cell, 9 runs (96 atoms, 3×3×3 k-mesh): from 31 s (4 steps) to 1.9 min (8 steps) on 16 vCPUs (AMD EPYC), summing to 8.4 min.", "Together these used 4.2 vCPU-hours.", "Its runs, timed or not, include those on the perfect crystal, but not any shared ones behind its elements' energies and its competing phases."]}}